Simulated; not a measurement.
{"formula": "ScIr6Ga5", "space_group": "Immm", "property": "relaxed structure and formation energy", "method": {"name": "r²SCAN", "program": "our DFT code", "known_error": "On alloys and other crystals with few anions or none in our tests, it missed measured formation enthalpies by 0.05 eV per atom and volumes by 1.5% on average. Its competing phases and elements may have used any of our builds. Put on one zero, their energies agreed within 0.13 meV per atom in nine of ten, but about one magnetic run in fifty ended in another state."}, "notes": ["A learned potential took the relaxation's first steps, and DFT finished it. No distortion of lower symmetry was looked for, except any that an order of spins or orbitals brings, so the crystal may be unstable against one.", "The values with spin–orbit coupling rest on a further run, with no atom moved. All the others leave it out. In our tests on six compounds, our DFT code and VASP differed by 0.01 eV per atom on average in the coupling's effect on the formation energy.", "The hull is built from a list of measured and predicted phases of these elements, in the same method. Most of those were relaxed by a learned potential and then loosely by DFT, which in a few left the potential's cell as it was.", "In our tests the cohesive energies of 22 transition metals missed by 0.4 eV per atom on average, and a compound carries its elements' errors in proportion.", "The states at the Fermi level are averaged over about 0.1 eV.", "A label such as Ir1 counts that element's sites, in the structure's order.", "The formation energy is relative to hcp Sc (ferromagnetic in r²SCAN, unlike the real metal; the moments lower that metal by about 40 meV per Sc atom), fcc Ir and α-Ga."], "caution": "Some of these results are doubtful; see the notes after them.", "values": {"formation_energy_eV_per_atom": -0.594, "energy_above_hull_meV_per_atom": 4, "cohesive_energy_eV_per_atom": 5.67, "band_gap_eV": 0.0, "states_at_fermi_level_per_eV_per_atom": 0.28, "unenhanced_sommerfeld_coefficient_mJ_per_K2_per_mol_of_atoms": 0.66, "density_g_per_cm3": 15.06, "volume_Å3_per_atom": 14.21, "magnetic_order": "none", "formation_energy_with_spin_orbit_eV_per_atom": -0.567, "band_gap_with_spin_orbit_eV": 0.0, "states_at_fermi_level_with_spin_orbit_per_eV_per_atom": 0.27, "dimensions_of_bonding": 3, "is_polar": false, "nearest_neighbours_Å": {"Ir–Ga": 2.6, "Sc–Ir": 2.7}, "neighbours": {"Sc": "8 Ir (4 at 2.70 and 4 at 2.71 Å) and 6 Ga (4 at 2.98 and 2 at 3.07 Å)", "Ir1": "6 Ga (2 at 2.60, 2 at 2.61 and 2 at 2.62 Å), 2 Sc at 2.70 Å and 5 Ir (1 at 2.90 and 4 at 3.08 Å)", "Ir2": "7 Ga at 2.60 to 2.67 Å, 1 Sc at 2.71 Å and 6 Ir at 2.96 to 3.15 Å", "Ga1": "8 Ir (4 at 2.60 and 4 at 2.67 Å), 4 Ga at 3.06 Å and 2 Sc at 3.07 Å", "Ga2": "8 Ir (2 at 2.60, 2 at 2.61 and 4 at 2.62 Å) and 6 Ga (2 at 3.06, 2 at 3.07 and 2 at 3.09 Å)", "Ga3": "8 Ir (2 at 2.62, 2 at 2.64 and 4 at 2.67 Å), 2 Sc at 2.98 Å and 4 Ga (2 at 3.07 and 2 at 3.09 Å)"}, "lowest_mixture_of_other_formulas": [{"formula": "ScIr4Ga3", "space_group": "P4/mmm", "share_of_atoms": 0.667, "formation_energy_eV_per_atom": -0.676, "structure_is_from": "Alexandria"}, {"formula": "IrGa", "space_group": "C2/m", "share_of_atoms": 0.333, "formation_energy_eV_per_atom": -0.441, "structure_is_by_analogy": true}], "energy_above_that_mixture_meV_per_atom": 4}, "structure": {"cell": {"a": 4.309, "b": 6.14, "c": 12.889}, "sites": [["Sc", "2a", 0, 0, 0], ["Ir", "4h", 0, 0.2362, 0.5], ["Ir", "8l", 0, 0.2566, 0.1712], ["Ga", "2d", 0.5, 0, 0.5], ["Ga", "4i", 0, 0, 0.3312], ["Ga", "4j", 0.5, 0, 0.1599]], "relaxed_in": "r²SCAN", "before_relaxation": {"source": "a guess, made by putting other elements into another crystal's structure, and relaxing or resizing it with learned potentials", "space_group": "Immm", "cell": {"a": 4.321, "b": 6.136, "c": 12.93}, "sites": [["Sc", "2a", 0, 0, 0], ["Ir", "4h", 0, 0.2353, 0.5], ["Ir", "8l", 0, 0.2573, 0.1716], ["Ga", "2d", 0.5, 0, 0.5], ["Ga", "4i", 0, 0, 0.3308], ["Ga", "4j", 0.5, 0, 0.1589]]}}, "notes_on_the_results": {"notes": ["The IrGa in the mixture lies 11 meV per atom below a measured form, which is in space group Pm-3m (COD 1523837).", "Learned potentials relaxed some other structures of this formula and put them higher, and DFT didn't calculate them, so one may still be lower. The nearest is in space group Cmmm, and is estimated to lie about 5 meV per atom higher.", "The relaxed crystal is itself among the listed phases, one built by analogy with a form of ScIr₆Al₅.", "No lower state came from starting with parallel spins."]}, "run_times": {"relaxation_and_ground_state": ["The learned potential PET-MAD, first guess at the structure, which DFT may not use (12 atoms): 11 s on 4 vCPUs (AMD EPYC).", "Our DFT code, r²SCAN single point, 4 runs (12 atoms): from 13 s (192 k-points, light settings) to 25 s (192 k-points, spin-polarised, light settings) on 4 vCPUs (Intel Xeon), summing to 82 s.", "Our DFT code, r²SCAN single point (12 atoms, 540 k-points): 13 s on 16 vCPUs (Intel Xeon).", "Our DFT code, r²SCAN relaxation (12 atoms, 240 k-points, 5 steps): 13 s on 16 vCPUs (Intel Xeon).", "Our DFT code, r²SCAN single point with band energies (12 atoms, 243 k-points, bands at 220 k-points): 16 s on 16 vCPUs (Intel Xeon).", "Our DFT code, r²SCAN single point with density of states (12 atoms, 135 k-points, 1,080-point k-mesh for the density of states): 17 s on 16 vCPUs (Intel Xeon).", "Our DFT code, r²SCAN+SOC single point with density of states (12 atoms, 135 k-points, 1,080-point k-mesh for the density of states): 39 s on 16 vCPUs (Intel Xeon).", "Together these used 32 vCPU-minutes."]}}